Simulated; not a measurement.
{"formula": "LaMgNi4", "space_group": "F-43m", "property": "surface energy and work function", "of": {"face": "(1 1 1)", "terminations": ["half a plane of Ni, with La at 0.54 Å beneath it as cut", "half a plane of Ni, with Mg at 0.49 Å beneath it as cut"]}, "method": {"name": "r²SCAN on a slab", "program": "dft", "known_error": "In our r²SCAN tests on four faces of Fe and Ni, work functions were 0.25 to 1.0 eV too low, and Fe's mean surface energy matched measurement; other magnets' are untested."}, "notes": ["The slab was started in the crystal's magnetic order, and no other was tried at the face.", "The surface stress is rough: in our test on one face of a metal, it went from 0.8 to 1.9 N/m with the mesh and the thickness.", "The cut leaves half of one plane on each side, and a face that ends in a whole plane can have very different values.", "The cut breaks 20.7 La–Ni (2.94 Å), 20.7 Mg–Ni (2.93 Å), 13.8 La–Mg (3.07 Å) and 13.8 Ni–Ni (2.46 to 2.54 Å) bonds per nm², for the two new faces together.", "The slab's two sides differ, so its energy and stress are their means, and any pair of numbers is in the order of the terminations.", "The slab is bare and stoichiometric. A learned potential (PET-OMat) chose its cut and starting positions, from which r²SCAN relaxed it, with its middle held. A reconstruction may have been missed, and no other thickness was tried."], "caution": "The crystal's structure or ground state is in some doubt; see the notes after the results.", "values": {"mean_surface_energy_J_per_m2": 1.55, "work_function_eV": [2.74, 3.56], "mean_tensile_surface_stress_averaged_over_directions_N_per_m": 2.7, "outer_atoms_move_out_from_slab_middle_A": [{"Ni": -0.24}, {"Ni": -0.24}]}, "structure": {"cell": {"a": 7.08}, "sites": [["La", "4a", 0, 0, 0], ["Mg", "4c", 0.25, 0.25, 0.25], ["Ni", "16e", 0.6231, 0.6231, 0.6231]], "relaxed_in": "r²SCAN", "starting_structure": "a calculated one from the Materials Project", "slab": {"atoms": 36, "thickness_A": 12.3, "surface_cell": {"a": 5.01, "b": 8.67, "gamma": 90.0}}}, "ground_state": {"method": "r²SCAN", "program": "dft", "energy_above_hull_meV_per_atom": 0, "magnetic_order": "ferromagnetic", "kind_of_order_is_decided_in_this_method": false}, "notes_on_the_results": {"notes": ["Another cut of this face gives 1.56 J/m², as the mean of its two sides.", "Another cut of this face gives 1.5 J/m², as the mean of its two sides.", "The remaining notes are on the crystal's structure and ground state.", "The magnetic order is undecided, since the lowest states are too close to rank with confidence. DFT often gives a metal weak moments that the real one lacks, so this one's may not be real."]}, "run_times": {"this_property": ["The learned potential PET-OMat, first guess at the structure, which DFT may not use (6 atoms): 12 s on 4 vCPUs (AMD EPYC).", "The learned potential PET-OMat, screening and relaxations of candidate slabs, 3 runs (at most 96 atoms): from 58 s (1 face) to 3.4 min (7 faces) on 16 vCPUs, summing to 5.7 min.", "r²SCAN relaxation in a fixed cell, 8 runs (spin-polarised, cell with vacuum): from 71 s (18 atoms, 64 k-points, 4 steps) to 6.2 min (30 atoms, 48 k-points, 8 steps) on 16 vCPUs (AMD EPYC), summing to 28 min.", "r²SCAN single point, 11 runs (spin-polarised): from 46 s (18 atoms, 121 k-points, cell with vacuum) to 8.5 min (36 atoms, 77 k-points, cell with vacuum) on 16 vCPUs (AMD EPYC), summing to 36 min.", "r²SCAN single point (6 atoms, 1,936 k-points, spin-polarised): 3.5 min on 4 vCPUs (AMD EPYC).", "Together these used 19 vCPU-hours.", "These runs were for 8 cuts of its faces together."]}}